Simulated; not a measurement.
{"formula": "KW2O5(AsO4)", "space_group": "P2_12_12_1", "property": "electric field gradients and quadrupole couplings", "method": {"name": "r²SCAN", "program": "dft", "known_error": "In our tests on 74 crystals, 83 quadrupole couplings of various elements lay typically 10% from the measured ones, and within 25% four times in five, though small ones can be far off."}, "notes": ["The gradients are for atoms at rest. Vzz is the tensor's principal value of largest size. A coupling is the size of eQVzz/h, for the isotope's tabulated quadrupole moment Q (Stone, IAEA, INDC(NDS)-0833, 2021). A site's number counts its element's sites in the structure's order.", "Spin–orbit coupling is left out, which can move the gradients at and beside W. In our tests it moved some heavy elements' by next to nothing, and Bi's in Bi₂Se₃ by over half.", "We haven't compared a gradient at W1 and W2 with measurement, so the known error doesn't cover it.", "The remaining notes are on the crystal's structure and ground state.", "The gap in r²SCAN is typically 20 to 30% too narrow, by our tests."], "caution": "Some of these results are doubtful; see the notes after them.", "structure": {"cell": {"a": 4.987, "b": 9.242, "c": 16.783}, "sites": [["K", "4a", 0.2253, 0.0491, 0.4084], ["W", "4a", 0.121, 0.0659, 0.6657], ["W", "4a", 0.1482, 0.6347, 0.4485], ["As", "4a", 0.1509, 0.2712, 0.2238], ["O", "4a", 0.0181, 0.7031, 0.8892], ["O", "4a", 0.0236, 0.2933, 0.1329], ["O", "4a", 0.0826, 0.8182, 0.2067], ["O", "4a", 0.0856, 0.6129, 0.7341], ["O", "4a", 0.1263, 0.2163, 0.9778], ["O", "4a", 0.1538, 0.4263, 0.8595], ["O", "4a", 0.1594, 0.016, 0.0903], ["O", "4a", 0.2356, 0.1008, 0.2465], ["O", "4a", 0.2485, 0.5029, 0.5142]], "relaxed_in": "r²SCAN", "starting_structure": "a measured one from the Crystallography Open Database"}, "values": {"sites": {"K": {"Vzz_1e21_V_per_m2": -2.56, "asymmetry": 0.38, "isotope": "39K", "quadrupole_coupling_size_MHz": 3.74, "highest_NQR_line_MHz": 1.91}, "W1": {"Vzz_1e21_V_per_m2": -14.9, "asymmetry": 0.37}, "W2": {"Vzz_1e21_V_per_m2": -9.29, "asymmetry": 0.94}, "As": {"Vzz_1e21_V_per_m2": 6.71, "asymmetry": 0.54, "Vzz_axis": "at 76° to its shortest bond (to O)", "isotope": "75As", "quadrupole_coupling_size_MHz": 50.4, "highest_NQR_line_MHz": 26.4}, "O1": {"Vzz_1e21_V_per_m2": -4.12, "asymmetry": 0.11, "isotope": "17O", "quadrupole_coupling_size_MHz": 2.55, "highest_NQR_line_MHz": 0.763}, "O2": {"Vzz_1e21_V_per_m2": 13.8, "asymmetry": 0.21, "isotope": "17O", "quadrupole_coupling_size_MHz": 8.57, "highest_NQR_line_MHz": 2.55}, "O3": {"Vzz_1e21_V_per_m2": 12.9, "asymmetry": 0.16, "isotope": "17O", "quadrupole_coupling_size_MHz": 7.99, "highest_NQR_line_MHz": 2.38}, "O4": {"Vzz_1e21_V_per_m2": 13.0, "asymmetry": 0.17, "isotope": "17O", "quadrupole_coupling_size_MHz": 8.05, "highest_NQR_line_MHz": 2.4}, "O5": {"Vzz_1e21_V_per_m2": 4.41, "asymmetry": 0.65, "isotope": "17O", "quadrupole_coupling_size_MHz": 2.73, "highest_NQR_line_MHz": 0.766}, "O6": {"Vzz_1e21_V_per_m2": 5.0, "asymmetry": 0.58, "isotope": "17O", "quadrupole_coupling_size_MHz": 3.09, "highest_NQR_line_MHz": 0.877}, "O7": {"Vzz_1e21_V_per_m2": 3.92, "asymmetry": 0.54, "isotope": "17O", "quadrupole_coupling_size_MHz": 2.43, "highest_NQR_line_MHz": 0.692}, "O8": {"Vzz_1e21_V_per_m2": 13.9, "asymmetry": 0.22, "isotope": "17O", "quadrupole_coupling_size_MHz": 8.6, "highest_NQR_line_MHz": 2.56}, "O9": {"Vzz_1e21_V_per_m2": -3.9, "asymmetry": 0.4, "isotope": "17O", "quadrupole_coupling_size_MHz": 2.42, "highest_NQR_line_MHz": 0.703}}}, "ground_state": {"method": "r²SCAN", "program": "dft", "energy_above_hull_meV_per_atom": 0, "magnetic_order": "none"}, "notes_on_the_results": {"notes": ["By Löwdin's projections, As's p orbital along the axis of Vzz holds 0.65 electrons, and the two across it 0.65 each on average. These counts move charge from anions to cations, so they compare only between sites with like neighbours, and to about 0.03 electron. In our tests an imbalance of under 0.2 electron followed the gradient poorly.", "Where the asymmetry is near 1, Vzz's sign and axis say little."]}, "run_times": {"this_property": ["r²SCAN single point with electric field gradients (52 atoms, 60 k-points): 40 s on 16 vCPUs (AMD EPYC).", "r²SCAN single point (52 atoms, 60 k-points): 62 s on 16 vCPUs (AMD EPYC).", "Together these used 27 vCPU-minutes."]}}